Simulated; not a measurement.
{"formula": "MgZn7Se8", "space_group": "F-43m", "property": "a dopant's or impurity's charge states, levels and formation energy", "of": {"defect": "Fe on Zn's site", "site": ["Zn", "24g", 0.0001, 0.25, 0.25]}, "series": ["Guests on Zn's site in MgZn7Se8 (F-43m)", "Fe on Zn's site in different crystals"], "results": {"r²SCAN": {"method": {"name": "r²SCAN supercell at one k-point, searched from several starting structures in PBEsol, corrected for its size, and set against HSE06's band edges, with the energies of the states that are stable or nearly so from a larger supercell of 128 atoms", "program": "VASP 6.6.1 for the supercells and the alignment of the band edges, and our DFT code for the host's permittivities, gap in HSE06 and competing phases, with our own scripts for the search, the relaxations and the size correction", "known_error": "As it's run here, against 45 measured levels of 3d metals on a site (19 in Si or Ge), this method was 0.21 eV off on average, or 17% of the gap (101% at worst), and mostly too high, where guessing mid-gap is 24% off. Any that it didn't find in the gap (8) count as at its edge. That missed our pass mark, since it often mistook the change from one guest to another. As it's run here, 30 levels of 3d metals were 0.19 eV from measured ones on average, or 22% of their mean depth, and mostly too high. Any that it didn't find in the gap (1) count as at its edge. The tests of the method as it's run here weren't blind: the calculation, and our rules for which values count, were refined after results on those cases had been seen, though nothing was fitted to them. With earlier builds and no larger supercell, a blind test passed our mark on 28 levels of Ti to Cu, nearly all in tetrahedral semiconductors, whose depths were 0.18 eV from measured ones on average (21% of the mean depth), though both in gaps of over 3.5 eV were 0.8 eV too high. Formation energies were checked only for 8 interstitial 3d metals in Si, and were 0.43 eV (16%) from measured ones on average, and mostly too low.", "formation_energies": "They are VASP's, all lowered by 0.01 eV, which is our DFT code's difference from it on single points at a charge of 0, each with its own elements. That is because VASP's PAW files here are lighter."}, "values": {"host_band_gap_in_HSE06_eV": 2.5, "stable_charges": [1, 0], "transition_levels": [{"charges": "+1/0", "above_valence_band_eV": 0.83, "below_conduction_band_eV": 1.67}], "formation_energy_with_fermi_level_at_valence_band_top_eV": {"+1": -0.52, "0": 0.31, "-1": 2.85}, "formation_energy_with_fermi_level_in_mid_gap_eV": 0.31, "growth_for_these_energies": {"favours_the_defect": "most", "chemical_potentials_from_elements_at_0_K_eV": {"Fe": 0.0, "Zn": -0.87}, "in_equilibrium_with": ["the phases into which the crystal would decompose, in its place", "solid FeSe from the Materials Project", "solid ZnSe from the Materials Project"]}, "unpaired_electrons": {"+1": 5, "0": 4}, "capture_of_a_carrier": {"charge_before": 1, "captures": "electron", "zero_phonon_line_eV": 1.67, "relaxation_energy_eV": 0.22, "mean_phonon_energy_meV": 27, "huang_rhys_factor": 8.1, "classical_barrier_to_nonradiative_capture_eV": 2.41, "emission_peak_if_radiative_eV": 1.45, "emission_width_at_300_K_eV": 0.26}}, "bader_charges": {"method": "Bader's partition of r²SCAN's density in our DFT code, on VASP's structures and spins, in units of e. They are usually much smaller than formal charges.", "by_the_cell's_charge": {"+1": {"guest": 1.14, "atom_that_it_replaces": 0.84, "nearest_neighbours": [{"element": "Se", "count": 4, "mean_charge": -0.92, "in_the_perfect_crystal": -0.94}]}, "0": {"guest": 0.98, "atom_that_it_replaces": 0.84, "nearest_neighbours": [{"element": "Se", "count": 4, "mean_charge": -0.98, "in_the_perfect_crystal": -0.94}]}}}, "second_code": {"method": "Our DFT code repeated the stable states in r²SCAN as single points on VASP's structures and spins, with its own PAW files and its own energies of the elements. It then searched each for a lower electronic state, with the spin free and the atoms held. The structures, the band edges, any change in a larger supercell and any hydrogen-like estimate are taken from the first calculation, so those aren't checked.", "levels_above_valence_band": {"(+1/0)": {"VASP_eV": 0.83, "dft_eV": 0.81, "difference_as_percent_of_the_gap": -0.8}}, "formation_energy_from_the_elements_in_mid_gap": {"VASP_eV": 1.19, "dft_eV": 1.18, "difference_as_percent": -0.6}, "search_by_charge": {"+1": "It found no state more than 0.05 eV lower.", "0": "It found no state more than 0.05 eV lower."}}}, "HSE06": {"method": {"name": "HSE06 supercell at one k-point, with the atoms relaxed from where r²SCAN left them after a search in PBEsol, and corrected for its size, with r²SCAN's changes of energy in a larger supercell of 128 atoms", "program": "Our DFT code, after the semilocal runs in VASP 6.6.1, with our own scripts for the search, the relaxations and the size correction", "known_error": "As it's run here, against 45 measured levels of 3d metals on a site (19 in Si or Ge), this method was 0.18 eV off on average, or 16% of the gap (101% at worst), where guessing mid-gap is 24% off. Any that it didn't find in the gap (7) count as at its edge. That missed our pass mark, since it often mistook the change from one guest to another. As it's run here, 30 levels of 3d metals were 0.18 eV from measured ones on average, or 21% of their mean depth. Any that it didn't find in the gap (5) count as at its edge. The tests of the method as it's run here weren't blind: the calculation, and our rules for which values count, were refined after results on those cases had been seen, though nothing was fitted to them."}, "values": {"host_band_gap_eV": 2.5, "stable_charges": [1, 0], "transition_levels": [{"charges": "+1/0", "above_valence_band_eV": 0.35, "below_conduction_band_eV": 2.15}], "capture_of_a_carrier": {"charge_before": 1, "captures": "electron", "zero_phonon_line_eV": 2.15, "relaxation_energy_eV": 0.28, "mean_phonon_energy_meV": 27, "huang_rhys_factor": 10.1, "classical_barrier_to_nonradiative_capture_eV": 3.15, "emission_peak_if_radiative_eV": 1.87, "emission_width_at_300_K_eV": 0.29}}, "second_code": {"method": "For a random sample, VASP repeated this study in HSE06 with its own PAW files, from the same structures of r²SCAN's, which it relaxed. It shares the host's gap, the step from the supercell's k-point to the valence-band top, the permittivity and r²SCAN's changes in a larger supercell. It tried only the spins that r²SCAN had, and made no search for a lower state.", "levels_above_valence_band": {"(+1/0)": {"dft_eV": 0.35, "VASP_eV": 0.33, "difference_as_percent_of_the_gap": -0.9}}, "formation_energy_from_the_elements_in_mid_gap": {"dft_eV": 0.39, "VASP_eV": 0.36, "difference_as_percent": -7.4}}}, "DD-RSH-CAM": {"method": {"name": "DD-RSH-CAM supercell at one k-point, with the atoms relaxed from where r²SCAN left them after a search in PBEsol, and corrected for its size, with r²SCAN's changes of energy in a larger supercell of 128 atoms", "program": "Our DFT code, after the semilocal runs in VASP 6.6.1, with our own scripts for the search, the relaxations and the size correction", "known_error": "As it's run here, against 42 measured levels of 3d metals on a site (19 in Si or Ge), this method was 0.23 eV off on average, or 19% of the gap (89% at worst), where guessing mid-gap is 24% off. Any that it didn't find in the gap (7) count as at its edge. That missed our pass mark, since it often mistook the change from one guest to another. It gave no value for 3 more. As it's run here, 27 levels of 3d metals were 0.44 eV from measured ones on average, or 51% of their mean depth. We count that as a miss. Any that it didn't find in the gap (7) count as at its edge. It gave no value for 3 more, which may be the harder ones. The tests of the method as it's run here weren't blind: the calculation, and our rules for which values count, were refined after results on those cases had been seen, though nothing was fitted to them."}, "values": {"host_band_gap_eV": 3.2, "stable_charges": [1, 0], "transition_levels": [{"charges": "+1/0", "above_valence_band_eV": 0.65, "below_conduction_band_eV": 2.55}], "capture_of_a_carrier": {"charge_before": 1, "captures": "electron", "zero_phonon_line_eV": 2.55, "relaxation_energy_eV": 0.31, "mean_phonon_energy_meV": 28, "huang_rhys_factor": 11.2, "classical_barrier_to_nonradiative_capture_eV": 3.97, "emission_peak_if_radiative_eV": 2.24, "emission_width_at_300_K_eV": 0.31}}, "second_code": {"method": "For a random sample, VASP repeated this study in DD-RSH-CAM with its own PAW files, from the same structures of r²SCAN's, which it relaxed. It shares the host's gap, the step from the supercell's k-point to the valence-band top, the permittivity and r²SCAN's changes in a larger supercell. It tried only the spins that r²SCAN had, and made no search for a lower state."}}}, "agreement": "The functionals r²SCAN, HSE06 and DD-RSH-CAM agree that this defect can turn positive (a donor level), and that it is stable at a charge of +1 and 0. A level counts here however deep it is, and needn't dope the crystal. The one level that can be compared is (+1/0): r²SCAN, HSE06 and DD-RSH-CAM put it 33%, 14% and 20% of the way up their gaps, and differ by 19% of the gap. These results aren't independent: the hybrids start from r²SCAN's structures and spins, or from each other's, and try no other charge, and r²SCAN takes HSE06's band edges.", "formation_energy_from_the_elements_in_mid_gap": {"about": "The guest comes from its element at 0 K, and any atom that it replaces returns to its own, so no compound limits their chemical potentials. The Fermi level is in the middle of HSE06's gap, and each method has its own lowest charge there. The elements have r²SCAN's structures and magnetic orders in each method, but for weak moments and moves worth under 0.05 eV, and any change that r²SCAN found in a larger supercell is added in each. Unless it's noted otherwise, the r²SCAN and rev-vdW-DF2 values are VASP's, shifted by our DFT code's difference from it on single points in r²SCAN. The HSE06 value comes from the same code and supercells as its levels, with no dispersion forces. The rev-vdW-DF2 value comes from single points in VASP on r²SCAN's structures and spins, at each charge within 0.5 eV of the lowest in r²SCAN. HSE06's and rev-vdW-DF2's formation energies haven't been checked against measurements. HSE06's value rests on elemental Fe, and a hybrid is poorly suited to a magnetic metal.", "r²SCAN": {"program": "VASP, shifted towards our DFT code", "charge": 0, "energy_eV": 1.18}, "HSE06": {"program": "our DFT code", "charge": 0, "energy_eV": 0.39, "by_charge_with_fermi_level_at_valence_band_top_eV": {"+1": 0.04, "0": 0.39}}, "rev-vdW-DF2": {"program": "VASP, shifted towards our DFT code", "charge": 0, "energy_eV": 1.58}, "agreement": {"on_the_sign": "they agree", "spread_eV": 1.19, "spread_as_percent_of_the_mean_size": 113}}, "explaining_quantities": {"about": "These are for the first supercell, and the charges that came out stable, except those whose energy is only an estimate. Each functional relaxes from the last one's structure, and stops once it's predicted to gain under 8 meV more (16 in r²SCAN, after its first step), so distances may be a few hundredths of an Å off its own minimum, or still the last one's. One k-point can split bonds that should be equal, by as much as 6% for a soft centre in a narrow gap, and so a splitting of that size doesn't show a real distortion. A guest's move off its site may be false too. Orbitals are Kohn–Sham ones at the supercell's one k-point, which misses the band edges, and count from that functional's own valence-band top with no correction for the cell's charge, so they aren't transition levels. The nearest atoms needn't all be bonded.", "host_band_edges_on_r²SCAN's_structure_with_the_mean_potentials_aligned": {"r²SCAN": {"valence_band_top_eV": 0.0, "conduction_band_bottom_eV": 1.95}, "HSE06": {"valence_band_top_eV": -0.34, "conduction_band_bottom_eV": 2.16}}, "host_static_permittivity_in_r²SCAN_principal_values": [9.2, 9.2, 9.2], "r²SCAN": {"moments_and_shares": "within VASP's atomic spheres", "nearest_atoms_of_the_replaced_atom_Å": {"Se": [2.45, 2.45, 2.47, 2.47]}, "by_charge": {"+1": {"nearest_atoms_Å": {"Se": [2.42, 2.42, 2.43, 2.44]}, "guest_off_its_site_Å": 0.01, "largest_move_of_a_host_atom_Å": 0.06, "the_cell's_moment_μB": 5, "moment_on_the_guest_μB": 3.73, "highest_filled_orbital": {"eV": -0.14, "percent_on_the_guest": 2}, "lowest_empty_orbital": {"eV": 0.79, "percent_on_the_guest": 88}}, "0": {"nearest_atoms_Å": {"Se": [2.46, 2.46, 2.48, 2.48]}, "guest_off_its_site_Å": 0.02, "largest_move_of_a_host_atom_Å": 0.03, "the_cell's_moment_μB": 4, "moment_on_the_guest_μB": 3.45, "highest_filled_orbital": {"eV": 0.85, "percent_on_the_guest": 89}, "lowest_empty_orbital": {"eV": 1.77, "percent_on_the_guest": 91}}}}, "HSE06": {"moments_and_shares": "Hirshfeld's and Voronoi's, in our DFT code", "nearest_atoms_of_the_replaced_atom_Å": {"Se": [2.45, 2.45, 2.47, 2.47]}, "by_charge": {"+1": {"nearest_atoms_Å": {"Se": [2.41, 2.41, 2.41, 2.42]}, "guest_off_its_site_Å": 0.01, "largest_move_of_a_host_atom_Å": 0.05, "the_cell's_moment_μB": 5, "moment_on_the_guest_μB": 3.94, "highest_filled_orbital": {"eV": -0.18, "percent_on_the_guest": 1}, "lowest_empty_orbital": {"eV": 1.69, "percent_on_the_guest": 66}}, "0": {"nearest_atoms_Å": {"Se": [2.47, 2.47, 2.49, 2.5]}, "guest_off_its_site_Å": 0.01, "largest_move_of_a_host_atom_Å": 0.04, "the_cell's_moment_μB": 4, "moment_on_the_guest_μB": 3.62, "highest_filled_orbital": {"eV": -0.1, "percent_on_the_guest": 2}, "lowest_empty_orbital": {"eV": 3.2, "percent_on_the_guest": 72}}}}, "DD-RSH-CAM": {"moments_and_shares": "Hirshfeld's and Voronoi's, in our DFT code", "nearest_atoms_of_the_replaced_atom_Å": {"Se": [2.46, 2.46, 2.47, 2.47]}, "by_charge": {"+1": {"nearest_atoms_Å": {"Se": [2.42, 2.42, 2.43, 2.43]}, "guest_off_its_site_Å": 0.01, "largest_move_of_a_host_atom_Å": 0.05, "the_cell's_moment_μB": 5, "moment_on_the_guest_μB": 4.31, "highest_filled_orbital": {"eV": -0.2, "percent_on_the_guest": 0}, "lowest_empty_orbital": {"eV": 2.88, "percent_on_the_guest": 69}}, "0": {"nearest_atoms_Å": {"Se": [2.51, 2.51, 2.52, 2.53]}, "guest_off_its_site_Å": 0.01, "largest_move_of_a_host_atom_Å": 0.07, "the_cell's_moment_μB": 4, "moment_on_the_guest_μB": 3.79, "highest_filled_orbital": {"eV": -0.12, "percent_on_the_guest": 1}, "lowest_empty_orbital": {"eV": 4.06, "percent_on_the_guest": 1}}}}}, "structure": {"host": {"relaxed_in": "r²SCAN", "relaxed_by": "our DFT code", "cell": {"a": 11.404}, "sites": [["Mg", "4a", 0, 0, 0], ["Zn", "4b", 0.5, 0.5, 0.5], ["Zn", "24g", 0.0001, 0.25, 0.25], ["Se", "16e", 0.128, 0.128, 0.128], ["Se", "16e", 0.6251, 0.6251, 0.6251]], "starting_structure": "an ordered model of a disordered alloy, made by putting other elements into a structure from the Materials Project or the Crystallography Open Database and relaxing it with the learned potential PET-OMat"}, "defect_in_r²SCAN": {"supercell_vectors_Å": [[0.0, 11.404, 0.0], [-11.404, 0.0, 0.0], [0.0, 0.0, 11.404]], "the_16_nearest_atoms_from_the_guest_by_charge_Å": {"+1": [["Se", 1.47, -1.37, -1.36], ["Se", 1.47, 1.36, 1.37], ["Se", -1.39, -1.41, 1.41], ["Se", -1.4, 1.41, -1.41], ["Mg", 0.0, -2.86, -2.86], ["Mg", 0.0, 2.86, 2.86], ["Zn", -2.87, 2.87, 0.04], ["Zn", -2.87, -0.04, -2.87], ["Zn", -2.87, -2.88, -0.03], ["Zn", -2.86, 0.03, 2.88], ["Zn", 0.04, 2.87, -2.87], ["Zn", 2.88, 2.88, -0.03], ["Zn", 2.89, 0.03, -2.88], ["Zn", 0.04, -2.88, 2.88], ["Zn", 2.88, -0.05, 2.89], ["Zn", 2.88, -2.89, 0.05]], "0": [["Se", 1.49, 1.38, 1.39], ["Se", 1.49, -1.4, -1.38], ["Se", -1.46, 1.42, -1.42], ["Se", -1.44, -1.43, 1.42], ["Zn", -0.01, 2.83, -2.83], ["Mg", 0.01, 2.84, 2.85], ["Mg", 0.01, -2.85, -2.84], ["Zn", -0.01, -2.85, 2.85], ["Zn", 2.87, 2.85, 0.0], ["Zn", 2.87, -0.01, -2.85], ["Zn", 2.86, -0.02, 2.87], ["Zn", -2.87, 2.85, 0.01], ["Zn", -2.86, -0.02, 2.87], ["Zn", -2.87, -0.01, -2.85], ["Zn", 2.86, -2.87, 0.02], ["Zn", -2.86, -2.87, 0.01]]}}}, "notes": {"on all the methods": ["Charges from +4 to −2 were calculated, in a supercell of 64 atoms whose images lie 11.4 Å apart. There, at one mean-value k-point, away from Γ, VASP relaxed 76 defect structures with PBEsol, and then, with r²SCAN, the best at each charge that the defect held. A relaxation stops, often at its first step in the second functional, once it is predicted to gain under 4 meV more in the first or 8 meV in the second (16 after its first step), and that gain is counted. One that runs out of steps may have up to 50 meV left. The size correction (after Kumagai and Oba) uses a static permittivity of 9.2. Of the structures in PBEsol, 12 began from random distortions on the reported site, at charges of +1, 0 and −1. Where PBEsol left other forms near the best there, the lowest few were relaxed in r²SCAN too. That stage found no clearly lower state that is counted. Each of two sites of Zn had its own search through the charges. The numbers here are for the site Zn2, on which the defect costs least in r²SCAN, to within 0.1 eV, in mid-gap.", "The levels on the other site are only for information, and are from r²SCAN's energies in the first supercell, counted from HSE06's valence-band top. On Zn1 it costs 0.02 eV more in mid-gap, and has (+1/0) at 0.86 eV; (0/−1) at 2.43 eV.", "An electron that might trap itself beside it wasn't sought.", "Only the nearest neighbours are listed, so longer bonds may be left out.", "An element's sites are numbered in the order in which the structure lists them.", "Every value leaves out spin–orbit coupling, which in r²SCAN narrows the host's gap by 0.12 eV (6%).", "The host was relaxed with its symmetry kept. On a coarser k-mesh that both codes took, VASP's gap with the supercell's PAW files differs from our DFT code's in HSE06 by −0.019 eV (−0.7%), and in DD-RSH-CAM by −0.023 eV (−0.7%).", "DD-RSH-CAM's share of exact exchange comes from the electronic permittivity in r²SCAN, and wasn't made self-consistent. Fitted to the screening in the random-phase approximation on r²SCAN's bands, its inverse range is 1.22 Å⁻¹.", "The search can still miss a lower structure. In 91 settled defects of a random sample, twelve further random starting structures at each charge that they held lowered the least energy at some Fermi level by over 0.1 eV in 11, in r²SCAN's first supercell. The median of those falls was 0.4 eV (17% of the gap), and the largest 1.9 eV. Counting unstable charges too, 27 of 424 states fell by over 0.1 eV. This record's values include no such further random structures.", "To scale any error here, 0.1 eV is 4% of this crystal's gap in HSE06. The tests and other runs of ours that the methods' notes cite mostly used earlier builds of the programs."], "on r²SCAN": ["Aligned by the mean electrostatic potential, HSE06's valence-band top lies 0.34 eV below r²SCAN's, and its conduction-band bottom 0.20 eV above r²SCAN's, whose gap is 1.95 eV with the supercell's settings. Unless it is said below, a deep level stays put while those edges move, so its depth changes by that edge's shift.", "With r²SCAN, VASP also relaxed the states that are stable or nearly so in a larger supercell, of 128 atoms whose images lie 16.1 Å apart, and corrected them likewise. That changed their energies by +0.02 eV at +1, 0.00 eV at 0 and +0.03 eV at −1. The results include those changes, while the structures and the relaxation that follows a capture are the first cell's. Any other charge takes the change of the nearest one that was repeated. Counting from the valence-band top, the first cell alone gave (+1/0) at 0.85 eV.", "No negative state was found to be stable in the gap (though the crossing (0/−1) lies only 0.04 eV inside the conduction band).", "At a charge of 0, with four unpaired electrons and 94% of the atoms' spin on one Fe, it has 4 Se at 2.47 Å, where Zn had 4 Se at 2.46 Å. At a charge of +1, with five unpaired electrons and 84% of the atoms' spin on one Fe, it has 4 Se at 2.43 Å, where Zn had 4 Se at 2.46 Å.", "These energies put the crystal 8 meV per atom above its competing phases of other formulas, which is within the functional's error, so it is taken as level with them, which narrows the chemical potentials' range or fixes them.", "At a charge of +1 the defect can capture an electron from the conduction-band bottom, which frees 1.67 eV. The atoms then move, by 1.7 amu^½ Å in mass-weighted distance, and give 0.22 eV to phonons, so the emission peaks at 1.45 eV. Of that relaxation, 0.08 eV is the correction for the cell's size, mostly for the ions' polarisation beyond it. The motion and its forces are only those within the cell. By the forces that set off that motion, the phonons' mean energy is 27 meV, and so the Huang–Rhys factor is 8.1. That makes the band 0.18 eV wide at half its height in the cold, and 0.26 eV at 300 K. The two states' parabolas cross 2.4 eV up, which is the classical barrier to capture without light. Any error in HSE06's gap passes into these energies. Stiff modes rule the phonons' mean energy, so the Huang–Rhys factor is a lower bound. This isn't the light of a transition within Fe's own d or f shells, which wasn't calculated. In our tests of an earlier version of this method in GaN, emission peaks were 0.15 to 0.9 eV too low, or 4 to 26% of its gap.", "Where Fe has a partly filled d or f shell, its levels are less sure, since r²SCAN misplaces such a shell.", "No formation energy is given at a charge of +2, where the spin that lay lowest in PBEsol had some of its charge in a band, so that the one that was kept may be an excited state.", "With the Fermi level less than 0.52 eV above the valence-band top its energy is below zero, so it would form until it had pushed the Fermi level back.", "HSE06 often makes so wide a gap too narrow, by a few tenths of an eV or, in the widest, by over 2 eV, so levels may lie further from one edge or both than is given, and one just inside the true gap may be missed. The edges' error also passes into the formation energies of charged states, and of those with a shallow or localised carrier.", "The chemical potentials rest on energies at 0 K in r²SCAN, by our DFT code, of the elements, the host and any competing phases, each relaxed within its symmetry and searched for lower magnetic states in small cells. Those phases were picked from lists of known and predicted crystals by earlier calculations and learned potentials' estimates, so one may have been missed. Unmeasured cells that seem to be only the host with a little of the guest weren't counted.", "The formation energy depends only on the difference between the two chemical potentials, and other pairs may give the same."], "on HSE06": ["Our DFT code then relaxed the perfect cell and five of the defect's structures in HSE06, on the same lattice. The perfect cell's atoms hardly moved. The valence-band top and the gap of 2.50 eV are HSE06's by our DFT code for the crystal's own cell, whose atoms were relaxed likewise, but on a k-mesh and with its symmetry kept. That hardly changed the gap.", "At each structure's end our DFT code searched for a lower electronic state, with the net spin free. The atoms were held in that search, so it can miss a state that is lower only once they have moved. At a charge of +2 it found a state 1.40 eV lower, with a net moment of 4.0 μB, which isn't counted, since a carrier is in a band or a wide orbital there, which gains too much by exchange with itself in so small a cell.", "With r²SCAN, VASP also relaxed the states that are stable or nearly so in a larger supercell, of 128 atoms whose images lie 16.1 Å apart, and corrected them likewise. That changed their energies by +0.02 eV at +1, 0.00 eV at 0 and +0.03 eV at −1. HSE06 wasn't run in that cell, and its energies at those charges are given the same changes. Any other charge takes the change of the nearest one that was repeated.", "As the Fermi level rises through the gap, the defect's charge goes from +1 to 0. (+1/0) lies 0.35 eV above the valence-band top and 2.15 eV below the conduction-band bottom. No negative state was found to be stable in the gap (though the crossing (0/−1) lies only 0.37 eV inside the conduction band).", "Counting from the valence-band top, the study from r²SCAN's energies, in the same gap, has (+1/0) at 0.83 eV.", "At a charge of 0, with four unpaired electrons and 91% of the atoms' spin on one Fe, it has 4 Se at 2.48 Å, where Zn had 4 Se at 2.46 Å. At a charge of +1, with five unpaired electrons and 79% of the atoms' spin on one Fe, it has 4 Se at 2.41 Å, where Zn had 4 Se at 2.46 Å.", "The defect's own relaxation in HSE06 gained 0.02 eV at +2, 0.01 eV at +1, 0.01 eV at 0 and 0.01 eV at −1.", "At a charge of +1 the defect can capture an electron from the conduction-band bottom, which frees 2.15 eV. The atoms then move, by 1.7 amu^½ Å in mass-weighted distance, and give 0.28 eV to phonons, so the emission peaks at 1.87 eV. Of that relaxation, 0.09 eV is the correction for the cell's size, mostly for the ions' polarisation beyond it. The motion and its forces are only those within the cell. By the forces that set off that motion, the phonons' mean energy is 27 meV, and so the Huang–Rhys factor is 10. That makes the band 0.21 eV wide at half its height in the cold, and 0.29 eV at 300 K. The two states' parabolas cross 3.1 eV up, which is the classical barrier to capture without light. Any error in HSE06's gap passes into these energies. Stiff modes rule the phonons' mean energy, so the Huang–Rhys factor is a lower bound. This isn't the light of a transition within Fe's own d or f shells, which wasn't calculated. This hybrid's light, as it's calculated here, wasn't checked against measurement.", "Where Fe has a partly filled d or f shell, its levels are less sure, since its starting structures and spins come from semilocal functionals, and a hybrid too can misplace such a shell.", "HSE06 often makes so wide a gap too narrow, by a few tenths of an eV or, in the widest, by over 2 eV, so levels may lie further from one edge or both than is given, and one just inside the true gap may be missed."], "on DD-RSH-CAM": ["Our DFT code then relaxed the perfect cell and five of the defect's structures in DD-RSH-CAM, on the same lattice. The perfect cell's atoms moved by up to 0.01 Å, which gained 0.02 eV, and the defect's structures were given the same moves beforehand. The valence-band top and the gap of 3.20 eV are DD-RSH-CAM's by our DFT code for the crystal's own cell, whose atoms were relaxed likewise, but on a k-mesh and with its symmetry kept. That hardly changed the gap. DD-RSH-CAM's share of exact exchange falls from 100% at short range to 16% at long range, which is the inverse of the crystal's electronic permittivity, and is half way between at 0.4 Å.", "At each structure's end our DFT code searched for a lower electronic state, with the net spin free. The atoms were held in that search, so it can miss a state that is lower only once they have moved. At a charge of −1 it found a state 0.08 eV lower, with a net moment of 3.0 μB, which isn't counted, since a carrier is in a band or a wide orbital there, which gains too much by exchange with itself in so small a cell.", "With r²SCAN, VASP also relaxed the states that are stable or nearly so in a larger supercell, of 128 atoms whose images lie 16.1 Å apart, and corrected them likewise. That changed their energies by +0.02 eV at +1, 0.00 eV at 0 and +0.03 eV at −1. DD-RSH-CAM wasn't run in that cell, and its energies at those charges are given the same changes. Any other charge takes the change of the nearest one that was repeated.", "As the Fermi level rises through the gap, the defect's charge goes from +1 to 0. (+1/0) lies 0.65 eV above the valence-band top and 2.55 eV below the conduction-band bottom. No negative state was found to be stable in the gap.", "Counting from the valence-band top, the study from r²SCAN's energies, in HSE06's gap of 2.5 eV, has (+1/0) at 0.83 eV. That puts (+1/0) 1.67 eV below HSE06's conduction-band bottom.", "At a charge of 0, with four unpaired electrons and 95% of the atoms' spin on one Fe, it has 4 Se at 2.52 Å, where Zn had 4 Se at 2.46 Å. At a charge of +1, with five unpaired electrons and 86% of the atoms' spin on one Fe, it has 4 Se at 2.43 Å, where Zn had 4 Se at 2.46 Å.", "In DD-RSH-CAM some of the charge is in a band at a charge of +2, so that state is left out.", "The defect's own relaxation in DD-RSH-CAM gained 0.01 eV at +1, 0.02 eV at 0 and 0.02 eV at −1.", "At a charge of +1 the defect can capture an electron from the conduction-band bottom, which frees 2.55 eV. The atoms then move, by 1.9 amu^½ Å in mass-weighted distance, and give 0.31 eV to phonons, so the emission peaks at 2.24 eV. Of that relaxation, 0.09 eV is the correction for the cell's size, mostly for the ions' polarisation beyond it. The motion and its forces are only those within the cell. By the forces that set off that motion, the phonons' mean energy is 28 meV, and so the Huang–Rhys factor is 11. That makes the band 0.22 eV wide at half its height in the cold, and 0.31 eV at 300 K. The two states' parabolas cross 4.0 eV up, which is the classical barrier to capture without light. Any error in DD-RSH-CAM's gap passes into these energies. Stiff modes rule the phonons' mean energy, so the Huang–Rhys factor is a lower bound. This isn't the light of a transition within Fe's own d or f shells, which wasn't calculated. This hybrid's light, as it's calculated here, wasn't checked against measurement.", "Where Fe has a partly filled d or f shell, its levels are less sure, since its starting structures and spins come from semilocal functionals, and a hybrid too can misplace such a shell."]}, "run_times": ["HSE06 single point, with a search for lower states, in our DFT code, 2 runs (64 atoms): 665 to 2,012 s each on 8 vCPUs (Intel Xeon).", "HSE06 relaxation, with a search for lower states, in our DFT code, 6 runs (64 atoms): 282 to 2,933 s each on 8 vCPUs (AMD EPYC, Intel Xeon).", "HSE06 band edges of the host in our DFT code, 2 runs (16 atoms): 51 to 56 s each on 16 vCPUs (AMD EPYC, Intel Xeon).", "HSE06 relaxation of the host's own cell in our DFT code (16 atoms): 105 s on 8 vCPUs (Intel Xeon).", "DD-RSH-CAM single point, with a search for lower states, in our DFT code, 2 runs (64 atoms): 967 to 2,652 s each on 8 vCPUs (Intel Xeon).", "DD-RSH-CAM relaxation, with a search for lower states, in our DFT code, 6 runs (64 atoms): 961 to 8,858 s each on 8 vCPUs (AMD EPYC, Intel Xeon).", "DD-RSH-CAM band edges of the host in our DFT code, 2 runs (16 atoms): 73 to 107 s each on 16 vCPUs (AMD EPYC).", "DD-RSH-CAM relaxation of the host's own cell in our DFT code (16 atoms): 224 s on 8 vCPUs (Intel Xeon).", "HSE06 single point of a reference in our DFT code, 2 runs (1 to 2 atoms): 23 to 43 s each on 8 vCPUs (AMD EPYC).", "r²SCAN single point, with a search for lower states, in our DFT code, 3 runs (64 atoms): 223 to 595 s each on 8 vCPUs (Intel Xeon).", "r²SCAN single point of a reference in our DFT code, 2 runs (1 to 2 atoms): 4 to 8 s each on 8 vCPUs (AMD EPYC)."]}